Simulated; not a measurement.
{"material": "MoN on AlGaAs₂(110)", "family": "semiconductors under one contact", "design": {"semiconductor": "AlGaAs2", "face": "(110)", "contact": "MoN"}, "name": "MoN on AlGaAs₂(110)", "semiconductor": "AlGaAs2", "semiconductor_face": "(110)", "contact": "MoN", "contact_structure": "rock salt", "contact_space_group": "Fm-3m", "spin": "none, so any magnetic order is left out", "terminating_element": null, "segregated_element": null, "method": "Periodic cells of alternating semiconductor and contact, each with two interfaces and its own orientation of the contact, which takes the strain. The learned potential PET-MAD chose each cell's endings and arrangement. Our DFT code then relaxed all but the semiconductor's middle in r²SCAN (PAW, 480 eV). A barrier joins r²SCAN's Fermi level to the bulk's HSE06 band edges through the electrostatic potential in that middle, with spin–orbit coupling in the valence edge. It and the interface energy are means of the cell's two interfaces. The interface energy is against the bulk semiconductor and a bulk supercell of the strained contact that is free to distort, at the chemical potentials given, which are in the middle of any range that is left free, and against the pure element for any added atoms. That supercell has the area in which the cell was searched, and is at least 8 Å thick. The interface energy with no reservoir has each cell at the potentials that favour it least, of those that the two crystals allow with the difference between the two mixed elements held as given. A relaxation has settled once its forces are under 0.12 eV/Å and the next step promises under 0.03 eV, or once they are under 0.35 eV/Å and two steps have gained under 0.03 eV.", "check_against_measurements": {"summary": "The calculated electron barriers were compared with 84 published values, for cleanly laid metals and a few silicides on 16 semiconductors, and their difference between two semiconductors under one contact was 0.42 eV off (root mean square), or 0.38 eV without two partly finished cases. Diamond, SiC, GaN and ZnO were then set aside, as their barriers had been 0.6 to 1.2 eV off in separate checks of changing the contact, and on the other eleven it was 0.30 eV off, against 0.58 eV for predicting none, with barriers that were 0.16 eV too low on average, and nearly 0.4 eV on ZnS, ZnTe and CdTe. The difference between two contacts on one III–V crystal was worse than predicting none, and so was that between two nitrides or other such compounds on Si or Ge. On Ge, counting a later comparison, six of the seven contacts that were calculated under 0.35 eV measure 0.49 to 0.60. The ordered alloys, InAs, GaSb, AlSb, AlP, BP, BAs, BeTe, CdSe, the polar faces of CdS, compound contacts on any of these but Si and Ge, hole barriers, interface energies and the effect of changing the face are unchecked.", "properties": {"electron barrier": {"bar": "missed, with an error in a change of 0.42 eV, against a bar of 0.40 and 1.50 for predicting no change, once two partly finished cases are counted", "least_change_taken_as_resolved": "0.45 eV"}}, "failed": {"a barrier's change between two contacts on one III–V crystal": "an error in a change of 0.22 eV, against a bar of 0.40 and 0.17 for predicting no change", "a barrier's change between two nitrides or other such compounds on Si or Ge": "an error in a change of 0.36 eV, against a bar of 0.40 and 0.26 for predicting no change"}}, "notes": ["with one cell, the barrier is that of the arrangement found, and another search could give a different one", "arsenic's chemical potential is against its layers as r²SCAN relaxed them, which lie much further apart than in grey arsenic", "every interface is clean and at 0 K; the search lets the outer 3 to 4 Å of each crystal mix, which for a reactive metal can take up most or all of the contact, as that may be only 11 Å thick", "the search is short and can miss the lowest arrangement, and the barriers have no image lowering or band bending", "the k-mesh is shifted to leave out the zone's centre, so states at a band's very edge aren't sampled; a negative barrier means that the Fermi level lies in the band, and its size is rough", "VASP supplied the band edges' small steps from the k-mesh to the true extrema, and the spin–orbit shift", "the two mixed elements' chemical potentials differ as the energies of formation of AlAs and GaAs do, or as nearly as the contact allows", "AlGaAs₂ is an ordered crystal, which stands for the alloy with equal parts", "a parent compound's calculated gap is 0.2 to 0.4 eV too narrow, so this crystal's is probably narrower than the real alloy's"], "caution": "Some of these results are doubtful; see the notes after them.", "electron_barrier_eV": 0.83, "hole_barrier_eV": 0.91, "hse06_band_gap_eV": 1.74, "interface_energy_J_per_m2": 0.2, "interface_energy_with_no_reservoir_J_per_m2": 0.44, "values_are": "means over the cells", "cells_without_a_result": 0, "barrier_standard_error_eV": 0.14, "barrier_standard_error_is": "from the 0.14 eV by which such a contact's cells usually scatter", "chemical_potentials_against_the_elements_eV": {"Al": -0.79, "Ga": -0.45, "As": -0.45, "Mo": -0.08, "N": -0.08}, "cells": [{"contact_face": "(111)", "contact_strains_percent": [4.3, -2.1], "area_angstrom2": 91.0, "formula": "Al29As49Ga24Mo55N66", "electron_barrier_eV": 0.83, "hole_barrier_eV": 0.91, "interface_energy_J_per_m2": 0.2, "rough_electron_barriers_at_the_semiconductors_upper_and_lower_faces_from_the_field_in_its_middle_eV": [0.71, 0.95], "k_mesh": [4, 2, 1], "largest_force_eV_per_angstrom": 0.249, "relaxation_settled": false, "thickest_mixed_layer_angstrom": 0.0, "contact_atoms": 121, "contact_atoms_over_3.6_angstrom_from_the_semiconductors": 73, "structure_from_the_learned_potential": {"lattice_angstrom": [[8.029, 0.0, 0.0], [0.0, 11.333, 0.0], [3.226, -4.009, 39.16]], "species": ["N", "N", "N", "N", "N", "N", "N", "N", "N", "N", "N", "Mo", "Mo", "Mo", "Mo", "Mo", "Mo", "Mo", "Mo", "Mo", "Mo", "N", "N", "N", "N", "N", "N", "N", "N", "N", "Mo", "N", "N", "Al", "Al", "Al", "Al", "Al", "As", "As", "As", "As", "As", "As", "Ga", "As", "Ga", "Ga", "Ga", "Al", "Al", "Al", "Al", "As", "As", "As", "As", "Ga", "As", "Ga", "As", "Ga", "As", "Ga", "As", "Al", "Al", "Al", "Al", "As", "As", "As", "As", "Ga", "As", "Ga", "As", "Ga", "As", "Ga", "As", "Al", "Al", "Al", "Al", "As", "As", "As", "As", "Ga", "As", "Ga", "As", "Ga", "As", "Ga", "As", "Al", "Al", "Al", "Al", "As", "As", "As", "As", "Ga", "As", "Ga", "As", "Ga", "As", "Ga", "As", "As", "As", "As", "As", "Al", "Al", "Al", "Al", "Ga", "Ga", "Ga", "Ga", "As", "As", "As", "As", "As", "As", "Al", "Al", "Al", "Al", "N", "N", "N", "N", "N", "N", "N", "N", "N", "N", "N", "Mo", "Mo", "Mo", "Mo", "Mo", "Mo", "Mo", "Mo", "Mo", "Mo", "Mo", "N", "N", "N", "N", "N", "N", "N", "N", "N", "N", "N", "Mo", "Mo", "Mo", "Mo", "Mo", "Mo", "Mo", "Mo", "Mo", "Mo", "Mo", "N", "N", "N", "N", "N", "N", "N", "N", "N", "N", "N", "Mo", "Mo", "Mo", "Mo", "Mo", "Mo", "Mo", "Mo", "Mo", "Mo", "Mo", "N", "N", "N", "N", "N", "N", "N", "N", "N", "N", "N", "Mo", "Mo", "Mo", "Mo", "Mo", "Mo", "Mo", "Mo", "Mo", "Mo", "Mo"], "cartesian_positions_angstrom": [[5.952, 4.767, -15.973], [3.871, 6.811, -16.15], [0.422, 2.711, -16.098], [3.035, 3.805, -16.104], [7.63, 10.832, -16.084], [1.063, 6.053, -16.071], [5.349, 1.51, -15.942], [2.382, 0.614, -15.763], [4.695, 10.063, -16.027], [6.697, 7.992, -15.822], [1.416, 8.936, -15.916], [3.57, 2.098, -14.936], [2.348, 7.402, -14.842], [6.634, 3.089, -14.881], [2.878, 10.103, -14.806], [1.258, 4.237, -14.825], [7.31, 6.058, -14.807], [4.778, 8.258, -14.77], [0.462, 1.066, -14.696], [6.038, 11.256, -14.583], [7.902, 9.566, -14.384], [4.854, 3.276, -13.786], [1.838, 2.482, -13.764], [2.582, 5.54, -13.839], [6.892, 1.451, -13.54], [5.585, 6.581, -13.561], [1.285, 10.835, -13.596], [7.714, 4.435, -13.568], [4.298, 0.411, -13.496], [0.318, 7.547, -13.478], [4.306, 5.112, -13.461], [5.957, 9.431, -13.41], [3.252, 8.648, -13.273], [5.359, 1.885, -12.5], [6.638, 7.806, -12.564], [4.358, 10.119, -12.437], [1.739, 8.026, -12.23], [1.829, 2.851, -11.938], [0.604, 10.163, -11.96], [7.676, 3.936, -11.719], [3.944, 4.022, -11.336], [5.878, 1.306, -10.11], [6.104, 7.245, -10.145], [2.098, 1.318, -10.031], [4.021, 10.996, -10.113], [1.993, 7.066, -10.022], [8.0, 5.656, -10.013], [8.001, 11.498, -9.951], [4.079, 5.839, -9.838], [6.001, 2.789, -8.092], [2.046, 2.813, -8.058], [1.979, 8.508, -8.027], [6.045, 8.52, -8.037], [8.028, 4.193, -8.041], [8.025, 9.932, -8.049], [4.001, 9.848, -7.983], [4.045, 4.262, -7.954], [8.029, 0.0, -6.022], [6.022, 7.089, -6.022], [8.029, 5.667, -6.022], [6.022, 1.422, -6.022], [4.015, 0.0, -6.022], [2.007, 7.089, -6.022], [4.015, 5.667, -6.022], [2.007, 1.422, -6.022], [6.022, 8.5, -4.015], [6.022, 2.833, -4.015], [2.007, 8.5, -4.015], [2.007, 2.833, -4.015], [8.029, 9.911, -4.015], [8.029, 4.245, -4.015], [4.015, 9.911, -4.015], [4.015, 4.245, -4.015], [8.029, 0.0, -2.007], [6.022, 7.089, -2.007], [8.029, 5.667, -2.007], [6.022, 1.422, -2.007], [4.015, 0.0, -2.007], [2.007, 7.089, -2.007], [4.015, 5.667, -2.007], [2.007, 1.422, -2.007], [6.022, 8.5, 0.0], [6.022, 2.833, 0.0], [2.007, 8.5, 0.0], [2.007, 2.833, 0.0], [8.029, 9.911, 0.0], [8.029, 4.245, 0.0], [4.015, 9.911, 0.0], [4.015, 4.245, 0.0], [8.029, 0.0, 2.007], [6.022, 7.089, 2.007], [8.029, 5.667, 2.007], [6.022, 1.422, 2.007], [4.015, 0.0, 2.007], [2.007, 7.089, 2.007], [4.015, 5.667, 2.007], [2.007, 1.422, 2.007], [6.022, 8.5, 4.015], [6.022, 2.833, 4.015], [2.007, 8.5, 4.015], [2.007, 2.833, 4.015], [8.029, 9.911, 4.015], [8.029, 4.245, 4.015], [4.015, 9.911, 4.015], [4.015, 4.245, 4.015], [8.029, 0.0, 6.022], [6.022, 7.089, 6.022], [8.029, 5.667, 6.022], [6.022, 1.422, 6.022], [4.015, 0.0, 6.022], [2.007, 7.089, 6.022], [4.015, 5.667, 6.022], [2.007, 1.422, 6.022], [8.018, 9.771, 7.911], [4.019, 9.875, 7.955], [4.003, 4.253, 8.052], [0.004, 4.316, 8.132], [1.982, 2.862, 8.053], [2.045, 8.439, 8.038], [6.042, 2.864, 8.065], [5.968, 8.448, 8.064], [0.017, 11.528, 9.462], [3.829, 5.923, 9.847], [4.042, 11.024, 10.064], [0.102, 5.932, 10.081], [2.074, 1.27, 10.058], [6.009, 1.327, 10.044], [5.969, 7.124, 10.176], [1.998, 7.462, 10.23], [3.096, 4.417, 11.776], [0.521, 4.182, 11.87], [6.921, 2.209, 12.154], [3.862, 10.183, 12.337], [1.605, 0.969, 12.474], [5.785, 7.818, 12.519], [2.122, 10.579, 13.149], [4.202, 8.536, 13.31], [6.899, 9.102, 13.34], [7.921, 1.085, 13.319], [1.105, 7.164, 13.252], [4.888, 11.344, 13.431], [5.696, 2.958, 13.366], [3.309, 5.286, 13.436], [2.6, 2.006, 13.652], [6.249, 6.334, 13.603], [0.465, 4.328, 13.725], [3.933, 3.406, 13.892], [2.117, 8.585, 13.923], [0.178, 10.315, 13.976], [5.952, 1.236, 14.684], [7.718, 7.574, 14.681], [1.71, 5.792, 14.696], [6.702, 4.762, 14.761], [5.325, 9.847, 14.77], [3.406, 0.405, 14.826], [4.538, 6.516, 14.779], [0.964, 2.493, 14.882], [0.955, 9.212, 15.52], [4.712, 4.538, 15.406], [7.064, 10.916, 15.526], [2.797, 7.521, 15.49], [4.393, 1.949, 15.925], [7.064, 2.849, 15.778], [5.872, 7.955, 15.773], [2.207, 3.992, 15.818], [1.556, 0.71, 15.965], [3.667, 10.051, 16.084], [-0.06, 5.873, 15.997], [7.64, 1.095, 16.77], [4.94, 11.447, 16.977], [1.891, 10.358, 17.224], [0.49, 3.921, 16.965], [5.482, 3.514, 17.052], [2.517, 2.244, 16.955], [1.256, 7.252, 16.894], [6.144, 6.223, 17.092], [3.514, 5.31, 17.026], [6.844, 9.457, 16.987], [4.111, 8.101, 16.921], [-0.015, 10.818, 18.231], [5.302, 9.712, 18.354], [2.403, 8.492, 18.234], [0.914, 2.505, 18.467], [6.057, 1.626, 18.116], [3.239, 0.55, 18.224], [1.641, 5.54, 18.115], [6.924, 4.562, 18.329], [3.728, 3.477, 18.375], [7.498, 7.703, 18.307], [4.518, 6.769, 18.462], [7.036, 2.669, 19.634], [4.494, 1.799, 19.6], [1.446, 0.544, 19.412], [8.193, 5.89, 19.597], [5.068, 4.892, 19.235], [2.043, 3.992, 19.651], [0.812, 9.262, 19.408], [5.785, 8.06, 19.759], [2.623, 6.787, 19.59], [6.409, 11.377, 19.589], [3.332, 10.047, 19.416], [7.866, 1.089, 20.781], [4.612, 11.285, 20.735], [1.849, 10.404, 20.898], [0.208, 4.118, 20.835], [5.377, 3.382, 20.8], [2.576, 2.079, 20.63], [1.038, 7.478, 20.8], [6.291, 6.18, 20.608], [3.522, 5.348, 20.743], [7.07, 9.528, 20.597], [3.864, 8.341, 20.682], [6.602, 4.623, 22.163], [3.445, 3.652, 21.916], [1.083, 2.46, 22.111], [7.208, 7.729, 21.913], [4.69, 6.769, 21.91], [1.583, 5.57, 21.799], [0.041, 10.638, 22.236], [5.358, 9.561, 21.93], [2.328, 8.685, 22.253], [5.95, 1.484, 21.756], [3.02, 0.556, 22.17]]}, "structure_relaxed_in_r2scan": {"lattice_angstrom": [[8.029, 0.0, 0.0], [0.0, 11.333, 0.0], [3.332, -3.835, 39.157]], "species": ["N", "N", "N", "N", "N", "N", "N", "N", "N", "N", "N", "Mo", "Mo", "Mo", "Mo", "Mo", "Mo", "Mo", "Mo", "Mo", "Mo", "N", "N", "N", "N", "N", "N", "N", "N", "N", "Mo", "N", "N", "Al", "Al", "Al", "Al", "Al", "As", "As", "As", "As", "As", "As", "Ga", "As", "Ga", "Ga", "Ga", "Al", "Al", "Al", "Al", "As", "As", "As", "As", "Ga", "As", "Ga", "As", "Ga", "As", "Ga", "As", "Al", "Al", "Al", "Al", "As", "As", "As", "As", "Ga", "As", "Ga", "As", "Ga", "As", "Ga", "As", "Al", "Al", "Al", "Al", "As", "As", "As", "As", "Ga", "As", "Ga", "As", "Ga", "As", "Ga", "As", "Al", "Al", "Al", "Al", "As", "As", "As", "As", "Ga", "As", "Ga", "As", "Ga", "As", "Ga", "As", "As", "As", "As", "As", "Al", "Al", "Al", "Al", "Ga", "Ga", "Ga", "Ga", "As", "As", "As", "As", "As", "As", "Al", "Al", "Al", "Al", "N", "N", "N", "N", "N", "N", "N", "N", "N", "N", "N", "Mo", "Mo", "Mo", "Mo", "Mo", "Mo", "Mo", "Mo", "Mo", "Mo", "Mo", "N", "N", "N", "N", "N", "N", "N", "N", "N", "N", "N", "Mo", "Mo", "Mo", "Mo", "Mo", "Mo", "Mo", "Mo", "Mo", "Mo", "Mo", "N", "N", "N", "N", "N", "N", "N", "N", "N", "N", "N", "Mo", "Mo", "Mo", "Mo", "Mo", "Mo", "Mo", "Mo", "Mo", "Mo", "Mo", "N", "N", "N", "N", "N", "N", "N", "N", "N", "N", "N", "Mo", "Mo", "Mo", "Mo", "Mo", "Mo", "Mo", "Mo", "Mo", "Mo", "Mo"], "cartesian_positions_angstrom": [[5.895, 4.689, -15.88], [3.793, 6.786, -16.141], [0.319, 2.763, -16.135], [3.108, 3.937, -16.007], [7.381, 10.773, -16.091], [0.96, 6.075, -16.1], [5.367, 1.355, -16.079], [2.292, 0.633, -15.871], [4.579, 9.941, -16.113], [6.622, 7.978, -15.858], [1.333, 8.935, -16.072], [3.617, 2.009, -14.779], [2.23, 7.404, -14.852], [6.537, 2.854, -14.882], [2.816, 10.131, -14.83], [1.286, 4.241, -14.865], [7.287, 6.023, -14.8], [4.682, 8.24, -14.769], [0.462, 1.078, -14.714], [6.001, 11.21, -14.535], [7.762, 9.497, -14.367], [4.851, 3.139, -13.678], [1.855, 2.471, -13.774], [2.553, 5.576, -13.849], [6.853, 1.355, -13.416], [5.52, 6.55, -13.564], [1.176, 10.793, -13.66], [7.654, 4.34, -13.667], [4.067, 0.17, -13.754], [0.235, 7.515, -13.44], [4.308, 5.094, -13.786], [5.856, 9.372, -13.353], [3.156, 8.651, -13.319], [5.886, 2.448, -12.135], [6.55, 7.764, -12.539], [4.276, 10.1, -12.489], [1.672, 8.053, -12.245], [1.966, 2.859, -11.952], [0.564, 10.185, -11.995], [7.815, 3.976, -11.781], [4.049, 4.13, -11.482], [5.898, 1.295, -9.997], [6.069, 7.23, -10.135], [2.116, 1.352, -10.019], [4.014, 11.025, -10.161], [1.958, 7.081, -10.034], [7.962, 5.675, -10.001], [8.021, 11.518, -9.938], [4.031, 5.829, -9.866], [5.998, 2.8, -8.057], [2.043, 2.827, -8.051], [1.984, 8.507, -8.028], [6.042, 8.54, -8.034], [8.02, 4.205, -8.037], [8.042, 9.935, -8.043], [3.998, 9.869, -8.004], [4.037, 4.275, -7.968], [8.029, 0.0, -6.022], [6.022, 7.089, -6.022], [8.029, 5.667, -6.022], [6.022, 1.422, -6.022], [4.015, 0.0, -6.022], [2.007, 7.089, -6.022], [4.015, 5.667, -6.022], [2.007, 1.422, -6.022], [6.022, 8.5, -4.015], [6.022, 2.833, -4.015], [2.007, 8.5, -4.015], [2.007, 2.833, -4.015], [8.029, 9.911, -4.015], [8.029, 4.245, -4.015], [4.015, 9.911, -4.015], [4.015, 4.245, -4.015], [8.029, 0.0, -2.007], [6.022, 7.089, -2.007], [8.029, 5.667, -2.007], [6.022, 1.422, -2.007], [4.015, 0.0, -2.007], [2.007, 7.089, -2.007], [4.015, 5.667, -2.007], [2.007, 1.422, -2.007], [6.022, 8.5, 0.0], [6.022, 2.833, 0.0], [2.007, 8.5, 0.0], [2.007, 2.833, 0.0], [8.029, 9.911, 0.0], [8.029, 4.245, 0.0], [4.015, 9.911, 0.0], [4.015, 4.245, 0.0], [8.029, 0.0, 2.007], [6.022, 7.089, 2.007], [8.029, 5.667, 2.007], [6.022, 1.422, 2.007], [4.015, 0.0, 2.007], [2.007, 7.089, 2.007], [4.015, 5.667, 2.007], [2.007, 1.422, 2.007], [6.022, 8.5, 4.015], [6.022, 2.833, 4.015], [2.007, 8.5, 4.015], [2.007, 2.833, 4.015], [8.029, 9.911, 4.015], [8.029, 4.245, 4.015], [4.015, 9.911, 4.015], [4.015, 4.245, 4.015], [8.029, 0.0, 6.022], [6.022, 7.089, 6.022], [8.029, 5.667, 6.022], [6.022, 1.422, 6.022], [4.015, 0.0, 6.022], [2.007, 7.089, 6.022], [4.015, 5.667, 6.022], [2.007, 1.422, 6.022], [8.025, 9.763, 7.892], [4.031, 9.889, 7.946], [4.005, 4.277, 8.081], [0.006, 4.336, 8.13], [1.98, 2.867, 8.069], [2.064, 8.447, 8.035], [6.043, 2.868, 8.069], [5.973, 8.451, 8.056], [-0.027, 11.514, 9.458], [3.852, 5.959, 9.904], [3.996, 11.001, 10.089], [0.147, 5.971, 10.088], [2.035, 1.25, 10.052], [5.983, 1.33, 10.043], [5.999, 7.175, 10.177], [2.025, 7.515, 10.236], [3.194, 4.486, 11.862], [0.648, 4.241, 11.845], [6.973, 2.309, 12.075], [3.73, 10.126, 12.384], [1.484, 0.951, 12.466], [5.878, 8.063, 12.496], [2.028, 10.594, 13.208], [4.251, 8.58, 13.362], [7.0, 9.333, 13.344], [7.858, 1.192, 13.32], [1.276, 7.431, 13.31], [4.821, 11.401, 13.33], [5.779, 3.156, 13.19], [3.315, 5.404, 13.468], [2.506, 2.124, 13.478], [6.31, 6.525, 13.462], [0.485, 4.5, 13.676], [4.023, 3.311, 13.998], [2.146, 8.77, 14.39], [0.211, 10.469, 14.324], [5.841, 1.481, 14.497], [7.8, 7.753, 14.62], [1.682, 5.943, 14.709], [6.591, 4.948, 14.556], [5.384, 9.9, 14.748], [3.406, 0.685, 14.608], [4.572, 6.545, 14.587], [0.928, 2.63, 14.793], [0.715, 9.235, 15.907], [4.727, 4.559, 15.462], [6.753, 11.252, 15.75], [2.965, 7.365, 15.801], [4.373, 1.911, 15.987], [7.033, 2.978, 15.708], [5.816, 8.009, 15.782], [2.178, 4.046, 15.83], [1.464, 0.751, 15.769], [3.5, 10.254, 15.787], [-0.147, 5.941, 15.878], [7.887, 1.473, 16.884], [4.936, 11.373, 16.962], [1.87, 10.588, 17.257], [0.436, 4.004, 16.926], [5.379, 3.549, 17.116], [2.356, 2.296, 16.95], [1.238, 7.189, 17.08], [6.108, 6.25, 17.027], [3.47, 5.348, 17.046], [6.781, 9.517, 17.02], [4.309, 8.782, 16.945], [-0.003, 10.89, 18.209], [5.283, 9.882, 18.473], [2.329, 8.746, 18.072], [0.84, 2.569, 18.444], [6.012, 1.595, 18.101], [3.218, 0.653, 18.241], [1.556, 5.433, 18.153], [6.817, 4.614, 18.263], [3.647, 3.599, 18.326], [7.467, 7.76, 18.236], [4.481, 6.934, 18.225], [6.997, 2.76, 19.63], [4.504, 1.93, 19.599], [1.417, 0.647, 19.432], [8.137, 6.036, 19.561], [4.98, 5.092, 19.165], [2.007, 4.052, 19.745], [0.825, 9.368, 19.445], [5.72, 8.215, 19.837], [2.595, 7.064, 19.305], [6.414, 11.535, 19.635], [3.303, 10.212, 19.452], [7.847, 1.211, 20.801], [4.626, 11.468, 20.739], [1.83, 10.527, 20.91], [0.187, 4.224, 20.772], [5.35, 3.521, 20.716], [2.528, 2.167, 20.619], [1.039, 7.531, 20.71], [6.2, 6.339, 20.61], [3.342, 5.494, 20.567], [7.056, 9.631, 20.638], [3.767, 8.362, 20.509], [6.582, 4.74, 22.237], [3.452, 3.82, 21.857], [1.107, 2.587, 22.158], [7.225, 7.822, 21.877], [4.601, 6.951, 21.974], [1.548, 5.653, 21.75], [0.098, 10.698, 22.317], [5.56, 9.824, 22.116], [2.53, 8.799, 22.185], [5.971, 1.672, 21.763], [3.065, 0.786, 22.198]]}}], "notes_on_the_results": {"notes": ["the relaxation of cell 1 stopped before it had settled, so those values aren't a fully relaxed interface's", "at this strain the contact's ideal crystal is unstable, and distorts in the cell as it does in the bulk; the interface energy is rough, since a thin film needn't distort just as that bulk does, and each 0.03 eV an atom between them is worth about 0.3 J/m², or 32% of a typical 1 J/m²", "the search could add or remove atoms at the chemical potentials given, as if from a reservoir, and the interface energy includes what that gained; had the two crystals been their only source, with pure elements left over or the alloy's proportions shifted, the same cells would give 0.44 J/m², or less if those elements reacted in turn", "the learned potential has this contact's own cell up to 44% from r²SCAN's, so its choice of cells is less sure"]}, "run_times": ["structure search with the learned potential PET-MAD, 4 runs (203 to 305 atoms): 961 to 1,488 s each on 16 vCPUs (AMD EPYC).", "r²SCAN relaxation in our DFT code (223 atoms): 1,357 s on 16 vCPUs (AMD EPYC).", "r²SCAN single point in our DFT code (223 atoms): 359 s on 60 vCPUs (Intel Xeon).", "relaxation of the strained bulk contact with the learned potential PET-MAD (2 atoms): 15 s on 4 vCPUs (Intel Xeon).", "relaxations of a shaken bulk supercell with the learned potential PET-MAD (88 atoms): 132 s on 16 vCPUs (Intel Xeon).", "r²SCAN relaxation of a bulk supercell of the contact in our DFT code (88 atoms): 148 s on 16 vCPUs (AMD EPYC).", "r²SCAN single point of a bulk supercell of the contact in our DFT code, 2 runs (88 atoms): 65 to 142 s each on 16 vCPUs (Intel Xeon).", "r²SCAN single points of the bulk references in our DFT code (2 atoms): 6 s on 16 vCPUs (AMD EPYC)."]}